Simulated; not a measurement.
{"formula": "Ba2EuSbO6", "space_group": "Fm-3m", "property": "effective masses", "method": {"name": "r²SCAN without spin–orbit coupling or phonons, as the bare bands' conductivity masses, averaged over each edge's carriers at 300 K", "program": "The DFT code and BoltzTraP2 26.3.1", "known_error": "We have no test on magnets or on bands as narrow as its electrons', whose masses depend strongly on the functional, and whose real carriers often hop as small polarons."}, "notes": ["The distance to the next band is the least at one k-point, among the states within 0.1 eV of the edge.", "The masses are averaged over magnetic domains.", "A density-of-states mass is that of one band with both spins which would hold as many carriers.", "Spin–orbit coupling on its heavy atoms can change the masses markedly.", "The moments are held in their order, which a real crystal may have lost at 300 K. Another order, even of nearly the same energy, can halve or double a heavy mass.", "The remaining notes are on the crystal's structure and ground state.", "r²SCAN puts Eu's filled 4f levels too high, which narrows the gap of a compound of divalent Eu or closes it, and its volume can be 5% too small. It also binds trivalent Eu too weakly, by about 0.6 eV for each Eu atom beyond its usual error, in our test against measurement.", "Beside the open 4f shell of trivalent Ce, Eu or Yb, the gap in r²SCAN usually opens at the 4f levels, and was 4 to 8 times too narrow in our tests on five oxides.", "r²SCAN can choose the wrong magnetic order, or give one to a crystal that really has none."], "caution": "Some of these results are doubtful; see the notes after them.", "structure": {"cell": {"a": 8.514}, "sites": [["Ba", "8c", 0.25, 0.25, 0.25], ["Eu", "4a", 0, 0, 0], ["Sb", "4b", 0.5, 0.5, 0.5], ["O", "24e", 0.2663, 0, 0]], "relaxed_in": "r²SCAN", "starting_structure": "a measured one from the Crystallography Open Database"}, "values": {"electron_mass_mₑ": 4.8, "electron_density_of_states_mass_mₑ": 3.2, "effective_density_of_conduction_states_at_300_K_per_cm3": 1.4e+20, "conduction_bottom_at": "L", "distance_to_the_next_conduction_band_of_its_spin_eV": 4.22, "distance_to_the_conduction_bottom_of_the_other_spin_eV": 3.7, "hole_mass_mₑ": 2.3, "hole_density_of_states_mass_mₑ": 3.5, "effective_density_of_valence_states_at_300_K_per_cm3": 1.6e+20, "valence_top_at": "L", "distance_to_the_next_valence_band_of_its_spin_eV": 0.0, "distance_to_the_valence_top_of_the_other_spin_eV": 0.65}, "ground_state": {"method": "r²SCAN", "program": "dft", "energy_above_hull_meV_per_atom": 0, "magnetic_order": "ferromagnetic", "kind_of_order_is_decided_in_this_method": false}, "notes_on_the_results": {"notes": ["The gap of these bands, 0.43 eV, is well under HSE06's, 3.61, so their edges may be other states than the real ones, or have other shapes.", "The remaining notes are on the crystal's structure and ground state.", "Its Eu has a moment of about 6 μB, which marks it as trivalent, or nearly so. The real trivalent ion has no moment in its ground state, since its orbital moment, which is left out here, cancels its spin. r²SCAN also puts its one empty majority-spin 4f level at or just above the Fermi level, which closes any real gap or makes it far too narrow.", "The magnetic order is undecided, since the lowest states are too close to rank with confidence.", "The gap depends on the order: in r²SCAN and on the same k-points, another state, with opposed spins and no net moment, has a gap that is 0.15 eV wider.", "A distortion to a lower symmetry strains the crystal by up to 0.3%, which is averaged out in the structure that is given."]}, "run_times": {"this_property": ["r²SCAN single point with band energies, 5 runs (10 atoms, 6×6×6 k-mesh, spin-polarised): from 8 s (bands at 44 k-points) to 31 s (bands at 320 k-points) on 16 vCPUs (AMD EPYC), summing to 92 s.", "BoltzTraP2, band interpolation and Boltzmann transport (10 atoms, 3 bands, 464 irreducible k-points): 6 s on 4 vCPUs (AMD EPYC).", "Together these used 25 vCPU-minutes."]}}